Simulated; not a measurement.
{"formula": "CuAgAu6", "space_group": "P4/mmm", "property": "Mössbauer parameters", "of": {"nucleus": "197Au"}, "method": {"name": "r²SCAN", "program": "dft", "known_error": "Those of linear gold(I) were 11 to 38% too small, and those of square-planar gold(III) up to 1.9 mm/s off, most of all where the measured one is near zero."}, "notes": ["Spin–orbit coupling is left out, which can move the gradients at and beside Au. In our tests it moved some heavy elements' by next to nothing, and Bi's in Bi₂Se₃ by over half."], "caution": "Some of these results are doubtful; see the notes after them.", "values": {"sites": {"Au1": {"isomer_shift_mm_per_s": null, "quadrupole_splitting_mm_per_s": -0.57, "Vzz_1e21_V_per_m2": -5.36, "asymmetry": 0, "Vzz_axis": "along c"}, "Au2": {"isomer_shift_mm_per_s": null, "quadrupole_splitting_mm_per_s": -0.38, "Vzz_1e21_V_per_m2": -3.6, "asymmetry": 0, "Vzz_axis": "along c"}, "Au3": {"isomer_shift_mm_per_s": null, "quadrupole_splitting_mm_per_s": -0.54, "Vzz_1e21_V_per_m2": -5.06, "asymmetry": 0.26, "Vzz_axis": "at right angles to c"}}}, "structure": {"cell": {"a": 4.099, "c": 7.988}, "sites": [["Cu", "1a", 0, 0, 0], ["Ag", "1b", 0, 0, 0.5], ["Au", "1c", 0.5, 0.5, 0], ["Au", "1d", 0.5, 0.5, 0.5], ["Au", "4i", 0, 0.5, 0.2412]], "relaxed_in": "r²SCAN", "starting_structure": "a calculated one from the Alexandria database"}, "ground_state": {"method": "r²SCAN", "program": "dft", "energy_above_hull_meV_per_atom": 9, "magnetic_order": "none"}, "notes_on_the_results": {"notes": ["The parameters are for atoms at rest. Velocities are for the γ ray of 77.3 keV. The splitting has the sign of eQVzz, for the ground level's tabulated quadrupole moment Q of +547 mb (Stone, IAEA, INDC(NDS)-0833, 2021). A site's number counts its element's sites in the structure's order.", "At Au1 the isomer shift comes out as +0.15 mm/s.", "At Au2 the isomer shift comes out as −0.17 mm/s.", "At Au3 the isomer shift comes out as +0.02 mm/s.", "At Au3, a coarser mesh of k-points changes the quadrupole splitting by 0.10 mm/s.", "By Löwdin's projections in the DFT code, Au1's d orbitals hold 9.75 electrons, and dxy + dx²−y² − (dxz + dyz)/2 − dz² is +0.01, with z along the axis of Vzz; Au2's d orbitals hold 9.78 electrons, and dxy + dx²−y² − (dxz + dyz)/2 − dz² is +0.02, with z along the axis of Vzz; Au3's d orbitals hold 9.77 electrons, and dxy + dx²−y² − (dxz + dyz)/2 − dz² is +0.01, with z along the axis of Vzz. These counts move charge from anions to cations, so they compare only between sites with like neighbours, and to about 0.03 electron. A positive imbalance makes Vzz more positive, but uneven p orbitals, which aren't counted, often outweigh it.", "The isomer shift is against a source in Pt, from the density at the nucleus by a straight line that is fitted to the measured shifts of 12 sites. It misses those by nearly a fifth of their range, so the shift isn't given as a value."]}, "run_times": {"this_property": ["r²SCAN single point with electric field gradients (8 atoms, 2,744 k-points): 63 s on 4 vCPUs (Intel Xeon).", "r²SCAN single point with electric field gradients on a coarser k-mesh as a check (8 atoms, 1,352 k-points): 57 s on 4 vCPUs (Intel Xeon).", "r²SCAN single point (8 atoms, 648 k-points): 20 s on 4 vCPUs (AMD EPYC).", "Together these used 9.3 vCPU-minutes."]}}